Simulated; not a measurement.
{"series": "Core levels of the products of the adsorption of XeF2 on β-Si₃N₄(0001)", "what_changes": "how the surface is ended", "about": "These values are gathered from the members' own records, and the series may have further members that aren't given here. A pair of members is compared in the methods that have both. The methods disagree on it if two put it in opposite orders, each by more than any stated margin, and it's otherwise too close to tell if one is within that margin. Signs are counted likewise. A percentage is null where the mean size is within the margin. Agreement between methods doesn't show that they're right.", "quantities": [{"quantity": "Xe 3d5/2 binding energy from the clean face's vacuum level, in eV", "methods_and_checks": ["Plane-wave PAW DFT in VASP 6.6.1, as the difference of total energies with and without a core hole, corrected on a surface for the hole's periodic images. Each functional takes the same structure, which r²SCAN+rVV10 in our DFT code relaxed, mostly from a learned potential's proposal. Each element's binding energies are tied to one measured line, so the functionals' agreement on their size shows little, and it's their changes between members that test them. The runs have a frozen core, and on our test molecules r²SCAN's 2p shifts of Al, Si, P and S were on average 6 to 7% larger than all-electron PySCF's, by up to 0.6 eV, and some metals' were off by as large a share or more. A small shift whose initial- and final-state parts nearly cancel can be off by a larger one. A member with unlike atoms of an element gives the sort that its note names. Unless the quantity names an element, that atom can be of another element from one member to the next, as the one that binds comes first. Outside metals each face has its own zero, its vacuum level, so a change of binding energy between faces includes that of their potentials, and spectra wouldn't show it as it stands. Members can differ in their site and coverage, and their own records have the known errors."], "members": [{"member": "bare β-Si₃N₄(0001)", "note": "3d5/2 of Xe, bonded to Si of the surface; its sort is unchecked against measurements", "r²SCAN": 676.15, "HSE06": 676.15, "PBEsol": 676.07}, {"member": "β-Si₃N₄(0001) with 6.0 NH₂ and 6.0 NH per nm²", "note": "3d5/2 of Xe (which has no bond to the surface); its sort is unchecked against measurements", "r²SCAN": 674.28, "HSE06": 674.24, "PBEsol": 674.28}], "agreement": {"margin": 0.1, "all methods": {"on_each_member's_sign": {"agree": 2, "disagree": 0}, "on_each_pair's_order": {"agree": 1, "disagree": 0}}, "HSE06 against r²SCAN": {"on_each_member's_sign": {"agree": 2, "disagree": 0}, "on_each_pair's_order": {"agree": 1, "disagree": 0}, "mean_difference": -0.02, "mean_absolute_difference_as_percent_of_the_mean_size": 0.0, "mean_absolute_difference_in_changes_between_members_as_percent_of_their_mean_size": 2.1}, "PBEsol against r²SCAN": {"on_each_member's_sign": {"agree": 2, "disagree": 0}, "on_each_pair's_order": {"agree": 1, "disagree": 0}, "mean_difference": -0.04, "mean_absolute_difference_as_percent_of_the_mean_size": 0.0, "mean_absolute_difference_in_changes_between_members_as_percent_of_their_mean_size": 4.3}}}, {"quantity": "shift from free XeF2's Xe bonded to 2 F, in eV", "methods_and_checks": ["Plane-wave PAW DFT in VASP 6.6.1, as the difference of total energies with and without a core hole, corrected on a surface for the hole's periodic images. Each functional takes the same structure, which r²SCAN+rVV10 in our DFT code relaxed, mostly from a learned potential's proposal. Each element's binding energies are tied to one measured line, so the functionals' agreement on their size shows little, and it's their changes between members that test them. The runs have a frozen core, and on our test molecules r²SCAN's 2p shifts of Al, Si, P and S were on average 6 to 7% larger than all-electron PySCF's, by up to 0.6 eV, and some metals' were off by as large a share or more. A small shift whose initial- and final-state parts nearly cancel can be off by a larger one. A member with unlike atoms of an element gives the sort that its note names. Unless the quantity names an element, that atom can be of another element from one member to the next, as the one that binds comes first. Outside metals each face has its own zero, its vacuum level, so a change of binding energy between faces includes that of their potentials, and spectra wouldn't show it as it stands. Members can differ in their site and coverage, and their own records have the known errors."], "members": [{"member": "bare β-Si₃N₄(0001)", "note": "3d5/2 of Xe, bonded to Si of the surface; counted from free XeF2's Xe bonded to 2 F; its sort is unchecked against measurements", "r²SCAN": -3.47, "HSE06": -3.68, "PBEsol": -3.41}, {"member": "β-Si₃N₄(0001) with 6.0 NH₂ and 6.0 NH per nm²", "note": "3d5/2 of Xe (which has no bond to the surface); counted from free XeF2's Xe bonded to 2 F; its sort is unchecked against measurements", "r²SCAN": -5.33, "HSE06": -5.59, "PBEsol": -5.2}], "agreement": {"margin": 0.1, "all methods": {"on_each_member's_sign": {"agree": 2, "disagree": 0}, "on_each_pair's_order": {"agree": 1, "disagree": 0}}, "HSE06 against r²SCAN": {"on_each_member's_sign": {"agree": 2, "disagree": 0}, "on_each_pair's_order": {"agree": 1, "disagree": 0}, "mean_difference": -0.235, "mean_absolute_difference_as_percent_of_the_mean_size": 5.3, "mean_absolute_difference_in_changes_between_members_as_percent_of_their_mean_size": 2.7}, "PBEsol against r²SCAN": {"on_each_member's_sign": {"agree": 2, "disagree": 0}, "on_each_pair's_order": {"agree": 1, "disagree": 0}, "mean_difference": 0.095, "mean_absolute_difference_as_percent_of_the_mean_size": 2.2, "mean_absolute_difference_in_changes_between_members_as_percent_of_their_mean_size": 3.8}}}, {"quantity": "F 1s binding energy from the clean face's vacuum level, in eV", "methods_and_checks": ["Plane-wave PAW DFT in VASP 6.6.1, as the difference of total energies with and without a core hole, corrected on a surface for the hole's periodic images. Each functional takes the same structure, which r²SCAN+rVV10 in our DFT code relaxed, mostly from a learned potential's proposal. Each element's binding energies are tied to one measured line, so the functionals' agreement on their size shows little, and it's their changes between members that test them. The runs have a frozen core, and on our test molecules r²SCAN's 2p shifts of Al, Si, P and S were on average 6 to 7% larger than all-electron PySCF's, by up to 0.6 eV, and some metals' were off by as large a share or more. A small shift whose initial- and final-state parts nearly cancel can be off by a larger one. A member with unlike atoms of an element gives the sort that its note names. Unless the quantity names an element, that atom can be of another element from one member to the next, as the one that binds comes first. Outside metals each face has its own zero, its vacuum level, so a change of binding energy between faces includes that of their potentials, and spectra wouldn't show it as it stands. Members can differ in their site and coverage, and their own records have the known errors."], "members": [{"member": "bare β-Si₃N₄(0001)", "note": "1s of F, bonded to Si of the surface; its sort is unchecked against measurements", "HSE06": 691.32, "PBEsol": 690.99}, {"member": "β-Si₃N₄(0001) with 6.0 NH₂ and 6.0 NH per nm²", "note": "1s of F, bonded to Si of the surface; its sort is unchecked against measurements", "r²SCAN": 689.67, "HSE06": 689.58, "PBEsol": 689.63}]}, {"quantity": "shift from free XeF2's F bonded to Xe, in eV", "methods_and_checks": ["Plane-wave PAW DFT in VASP 6.6.1, as the difference of total energies with and without a core hole, corrected on a surface for the hole's periodic images. Each functional takes the same structure, which r²SCAN+rVV10 in our DFT code relaxed, mostly from a learned potential's proposal. Each element's binding energies are tied to one measured line, so the functionals' agreement on their size shows little, and it's their changes between members that test them. The runs have a frozen core, and on our test molecules r²SCAN's 2p shifts of Al, Si, P and S were on average 6 to 7% larger than all-electron PySCF's, by up to 0.6 eV, and some metals' were off by as large a share or more. A small shift whose initial- and final-state parts nearly cancel can be off by a larger one. A member with unlike atoms of an element gives the sort that its note names. Unless the quantity names an element, that atom can be of another element from one member to the next, as the one that binds comes first. Outside metals each face has its own zero, its vacuum level, so a change of binding energy between faces includes that of their potentials, and spectra wouldn't show it as it stands. Members can differ in their site and coverage, and their own records have the known errors."], "members": [{"member": "bare β-Si₃N₄(0001)", "note": "1s of F, bonded to Si of the surface; counted from free XeF2's F bonded to Xe; its sort is unchecked against measurements", "HSE06": 0.1, "PBEsol": -0.47}, {"member": "β-Si₃N₄(0001) with 6.0 NH₂ and 6.0 NH per nm²", "note": "1s of F, bonded to Si of the surface; counted from free XeF2's F bonded to Xe; its sort is unchecked against measurements", "r²SCAN": -1.67, "HSE06": -1.64, "PBEsol": -1.84}]}, {"quantity": "shift from the substrate's own line, of a surface atom that the species has changed, in eV", "methods_and_checks": ["Plane-wave PAW DFT in VASP 6.6.1, as the difference of total energies with and without a core hole, corrected on a surface for the hole's periodic images. Each functional takes the same structure, which r²SCAN+rVV10 in our DFT code relaxed, mostly from a learned potential's proposal. Each element's binding energies are tied to one measured line, so the functionals' agreement on their size shows little, and it's their changes between members that test them. The runs have a frozen core, and on our test molecules r²SCAN's 2p shifts of Al, Si, P and S were on average 6 to 7% larger than all-electron PySCF's, by up to 0.6 eV, and some metals' were off by as large a share or more. A small shift whose initial- and final-state parts nearly cancel can be off by a larger one. A member with unlike atoms of an element gives the sort that its note names. Unless the quantity names an element, that atom can be of another element from one member to the next, as the one that binds comes first. Outside metals each face has its own zero, its vacuum level, so a change of binding energy between faces includes that of their potentials, and spectra wouldn't show it as it stands. Members can differ in their site and coverage, and their own records have the known errors."], "members": [{"member": "bare β-Si₃N₄(0001)", "note": "2p3/2 of surface Si bonded to 3 N, and to F of the species; its own record has a doubt; its sort is unchecked against measurements", "HSE06": 0.5, "PBEsol": -0.08}, {"member": "β-Si₃N₄(0001) with 6.0 NH₂ and 6.0 NH per nm²", "note": "2p3/2 of surface Si bonded to 3 N, and to F of the species; its sort is unchecked against measurements", "r²SCAN": 0.91, "HSE06": 0.95, "PBEsol": 0.84}]}]}